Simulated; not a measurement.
{"formula": "GdB6", "space_group": "Pm-3m", "property": "relaxed structure and ground state", "method": {"name": "HSEsol", "program": "dft", "in_general": "The crystal is relaxed with density functional theory in a plane-wave PAW code, using HSEsol, a hybrid of PBEsol with a quarter of exact exchange at short range, with spin. DFT starts from a learned potential's guess (PET-MAD or PET-OMat) where that lies near the starting structure, and from the starting structure too where the guess goes far. A few collinear magnetic orders are tried wherever a moment survives, and the relaxation keeps the starting symmetry unless such an order lowers it. All this is at 0 K, for perfectly ordered crystals, without zero-point energy, spin–orbit coupling, a Hubbard U or long-range dispersion forces. Here r²SCAN relaxes each crystal first and searches its magnetic orders. HSEsol then relaxes it again on a coarser k-mesh, and its energy is corrected to the usual mesh by the change that r²SCAN shows between the two. In HSE06, where we tested it, that leaves an error of about 2 meV per atom in an insulator, and up to 20 in a metal. Where both functionals give a crystal no moments and a gap of over 0.15 eV, and r²SCAN shows that the coarser mesh displaces its structure, that is corrected in the same way.", "caveats": ["HSEsol keeps HSE06's screening length, which HSE06's authors chose partly by its agreement with 13 solids' measured band gaps."]}, "notes": ["HSEsol began from r²SCAN's result, and ran on a coarser k-mesh. Its energy is corrected to the usual mesh by the change that r²SCAN shows between the two, which in a metal leaves it uncertain by 5 to 20 meV per atom."], "values": {"volume_Å3_per_atom": 9.67, "density_g_per_cm3": 5.45, "formation_energy_eV_per_atom": -0.456, "band_gap_eV": 0.0, "magnetic_order": "antiferromagnetic", "net_spin_moment_μB_per_formula_unit": 0.0, "largest_atomic_spin_moment_μB": 7.05}, "structure": {"cell": {"a": 4.076}, "sites": [["Gd", "1a", 0, 0, 0], ["B", "6f", 0.1995, 0.5, 0.5]], "relaxed_in": "HSEsol", "starting_structure": "a measured one from the Crystallography Open Database", "before_relaxation": {"space_group": "Pm-3m", "cell": {"a": 4.112}, "sites": [["Gd", "1a", 0, 0, 0], ["B", "6f", 0.207, 0.5, 0.5]]}}, "measured": ["Measured at an unlisted temperature: a = 4.112 Å (Comptes Rendus Hebdomadaires des Seances de l'Academie des Sciences 234, 2621, 1952; COD 1009053). The relaxed volume is 2.6% smaller. In the measured cell, the relaxed fractional coordinates put every atom within 0.04 Å of its measured place."], "notes_on_the_results": {"notes": ["Relaxed GdB₆: space group Pm-3m, 7 atoms in the primitive cell, 9.67 Å³ per atom, 5.45 g/cm³", "Neighbours: Gd has 24 B at 2.99 Å. B has 5 B (1 at 1.63 and 4 at 1.73 Å) and 4 Gd at 2.99 Å.", "Formation energy: −0.456 eV per atom, from ferromagnetic hcp Gd (space group P6_3/mmc) and α-rhombohedral B (space group R-3m).", "Magnetism: antiferromagnetic, with no net moment. Spins are opposed in 2/3 of the Gd–Gd pairs at 4.08 Å and in 2/3 at 5.76 Å. The spins form alternating (110) layers, 2.9 Å apart. The moments within atomic spheres, whose radii are about 0.4 of each atom's shortest bond and so grow with it, are Gd ±7.05 μB. r²SCAN searched the magnetic orders from four collinear starts, and its best with opposed spins was then relaxed in HSEsol, as were parallel spins. In HSEsol it lies 8.3 meV per Gd below them, give or take 140 on these k-meshes, which is too little to rank them. In r²SCAN itself, the best order with opposed spins lies 14.6 meV per Gd below parallel spins.", "r²SCAN had relaxed the crystal to 9.85 Å³ per atom.", "Band gap (HSEsol): none, so it is a metal."]}, "run_times": {"this_calculation": ["r²SCAN single point, 10 runs (spin-polarised): from 3 s (7 atoms, 128 k-points) to 23 s (14 atoms, 216 k-points, light settings) on 4 vCPUs, summing to 2.0 min.", "r²SCAN single point, 2 runs (14 atoms, spin-polarised): 18 s (686 k-points) and 26 s (648 k-points) on 16 vCPUs.", "r²SCAN relaxation (7 atoms, 9×9×9 k-mesh, spin-polarised, 5 steps): 49 s on 4 vCPUs (AMD EPYC).", "HSEsol single point, 4 runs (spin-polarised): from 21 s (7 atoms, 256 k-points) to 2.8 min (14 atoms, 128 k-points) on 16 vCPUs, summing to 5.5 min.", "PBEsol+U single point, 4 runs (spin-polarised): from 2 s (7 atoms, 32 k-points) to 5 s (14 atoms, 16 k-points) on 4 vCPUs (Intel Xeon), summing to 14 s.", "PBEsol+U search for the lowest filling of the orbitals, 2 runs (spin-polarised, light settings): 2 s (7 atoms, 32 k-points) and 4 s (14 atoms, 16 k-points) on 4 vCPUs (Intel Xeon).", "HSEsol relaxation, 2 runs (spin-polarised, 5 steps): 78 s (7 atoms, 256 k-points) and 3.6 min (14 atoms, 128 k-points) on 16 vCPUs (AMD EPYC).", "Together these used 3.2 vCPU-hours."]}}